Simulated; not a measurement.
{"formula": "LaCoSn", "space_group": "C2/m", "property": "magnetic moments under pressure", "method": {"name": "r²SCAN, from cells of slightly less and more volume with the shape and atoms relaxed, at 0 K", "program": "dft", "known_error": "In our tests of r²SCAN on three strongly magnetic metals, the net moment's fall with pressure was within 12% of the measured one in two of them, but three times too small in YFe₂, and in 29 crystals whose d ln m/d ln V was 1 or more, another meta-GGA found no magnetic order in half, and typically differed by a factor of two in the rest."}, "notes": ["The values leave out spin–orbit coupling.", "The remaining notes are on the crystal's structure and ground state.", "r²SCAN puts the magnetic metals Cr, Fe and Co too low in energy beside many of their compounds, so one that has been made can seem unstable, most of all where that element is among its competing phases.", "r²SCAN can give a metal moments that are too large, or that the real one lacks, and can choose the wrong order."], "values": {"log_moment_slope_with_log_volume": 4.19, "hydrostatic_bulk_modulus_GPa": 46.6}, "structure": {"cell": {"a": 11.822, "b": 4.451, "c": 5.34, "beta": 93.51}, "sites": [["La", "4i", 0.1183, 0, 0.3053], ["Co", "4i", 0.207, 0, 0.9143], ["Sn", "4i", 0.3982, 0, 0.1922]], "relaxed_in": "r²SCAN", "starting_structure": "a calculated one from the Alexandria database"}, "ground_state": {"method": "r²SCAN", "program": "dft", "energy_above_hull_meV_per_atom": 170, "magnetic_order": "antiferromagnetic"}, "notes_on_the_results": {"notes": ["With 2% less and more volume (steps of 0.02 in ln V), and the shape and atoms relaxed, in the same magnetic order, the pressure changes by +0.96 and −0.90 GPa, which is a bulk modulus of 46.6 GPa. Each 1% of volume changes a by 0.46%, b by −0.16% and c by 0.66%, and the angles too.", "The integral of the spin density's size, which is 0.34 μB per atom, changes by −8.52% when squeezed and by +8.22% when stretched, so d ln m/d ln V is 4.19.", "The remaining notes are on the crystal's structure and ground state.", "Another structure of this formula, one built by analogy in space group P4/nmm, lies 73 meV per atom below the crystal."]}, "run_times": {"this_property": ["r²SCAN relaxation in a fixed cell, 9 runs (12 atoms, 384 k-points, spin-polarised): from 54 s (3 steps) to 82 s (5 steps) on 16 vCPUs (AMD EPYC), summing to 10 min."]}}